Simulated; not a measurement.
{"formula": "LiBaLaS3", "space_group": "Pnma", "property": "refractive index and optical absorption", "method": {"name": "r²SCAN+rVV10 by independent particles, moved to HSE06's gap, without excitons, local fields, phonons or spin–orbit coupling", "program": "dft", "known_error": "In our tests on 54 crystals with direct gaps over 1.2 eV, it missed the refractive index measured below the gap by 3% on average, while Abbe numbers were about a quarter too high, and absorption near the edge was often only half the measured."}, "notes": ["r²SCAN+rVV10 misplaces the f levels of La, so the transitions from or to them are unreliable.", "The onsets share the error of HSE06's gap. In our tests on 150 semiconductors to which it gave 1 to 4 eV, HSE06 missed the measured gap by 0.3 eV on average, and was up to about 1 eV too narrow in ionic ones.", "The remaining notes are on the crystal's structure and ground state.", "The gap in r²SCAN+rVV10 is typically 20 to 30% too narrow, by our tests."], "caution": "The crystal's structure or ground state is in some doubt; see the notes after the results.", "structure": {"cell": {"a": 11.392, "b": 4.325, "c": 11.675}, "sites": [["Li", "4c", 0.2505, 0.25, 0.2098], ["Ba", "4c", 0.3181, 0.25, 0.495], ["La", "4c", -0.0089, 0.25, 0.6788], ["S", "4c", 0.0485, 0.25, 0.1525], ["S", "4c", 0.2287, 0.25, 0.7935], ["S", "4c", 0.3883, 0.25, 0.0561]], "relaxed_in": "r²SCAN+rVV10", "starting_structure": "a calculated one from the Open Quantum Materials Database"}, "values": {"refractive_index_at_long_wavelengths": 2.32, "electronic_permittivity": 5.39, "refractive_index_at_589_nm": 2.44, "refractive_index_at_589_nm_by_polarisation": {"along a": 2.45, "along b": 2.42, "along c": 2.45}, "birefringence_at_long_wavelengths": 0.022, "birefringence_at_589_nm": 0.031, "abbe_number": null, "onset_of_direct_absorption_at_1_per_μm_eV": 3.22, "onset_above_band_gap_eV": 0.52, "onset_of_direct_absorption_at_10_per_μm_eV": 3.81, "direct_absorption_at_589_nm_per_μm": 0, "efficiency_of_an_ideal_solar_cell_0.5_μm_thick_by_direct_absorption_percent": 2.9}, "ground_state": {"method": "r²SCAN+rVV10", "program": "dft", "energy_above_hull_meV_per_atom": 0, "magnetic_order": "none"}, "notes_on_the_results": {"notes": ["Every transition is moved up by 0.54 eV, which makes the least direct gap 2.70 eV, as in HSE06. That is also its band gap.", "The transition across r²SCAN+rVV10's least direct gap, at Γ, is forbidden or nearly so: its Kane energy 2|p|²/m is under 0.01 eV. The first transition at that point whose mean Kane energy is 1 eV or more lies 1.53 eV higher.", "Direct absorption that is under 1 per μm, but can still matter in a thick piece, begins at the least direct gap of 2.70 eV.", "Some polarisation reaches 1 per μm at 3.14 eV, and at 3.35 eV all of them do, a spread of 0.21 eV. By axis, it is first reached at 3.17 eV along a, 3.35 eV along b and 3.14 eV along c.", "Up to 10 eV, the mean ε₂, smoothed by 0.1 eV, has peaks of 6.2 at 4.7 eV and 9.5 at 6.9 eV.", "The mean index rises by 0.1008 from 656 to 486 nm, for an Abbe number of 14.3, which doesn't count, since the crystal absorbs at or near those wavelengths.", "Sunlight (AM1.5G) offers 4.0 mA/cm² above the band gap of 2.70 eV, of which a film 500 nm thick on a mirror, with no reflection at its front, absorbs 1.4. With only the radiative loss of a perfect absorber with that gap, a film's efficiency would be 2.9%.", "The remaining notes are on the crystal's structure and ground state.", "The crystal's relaxation moved far from the starting structure.", "Learned potentials relaxed some other structures of this formula and put them higher, and DFT didn't calculate them, so one may still be lower."]}, "run_times": {"this_property": ["HSE06 single point with band energies (24 atoms, 24 k-points, bands at 3 k-points): 57 s on 32 vCPUs (Intel Xeon).", "r²SCAN+rVV10 single point with independent-particle optics (24 atoms, 32 k-points, 258 bands, k·p interpolation between the k-points): 3.7 min on 4 vCPUs (Intel Xeon).", "r²SCAN+rVV10 single point with independent-particle optics (24 atoms, 32 k-points, 1 k-point for the optics, 109 empty bands): 82 s on 4 vCPUs (Intel Xeon).", "Together these used 51 vCPU-minutes."]}}